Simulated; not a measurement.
{"material": "amorphous Si₀.₈Hf₀.₂O₂ on monolayer MoS₂", "family": "amorphous insulators on monolayer channels", "design": {"channel": "MoS2", "host": "Si", "guest": "Hf", "share": 0.2, "nitrogen": 0}, "what": "one periodic stack of amorphous Si₀.₈Hf₀.₂O₂ and monolayer MoS₂, with two interfaces", "formula": "Hf8Mo12H8O84S24Si32", "method": "A stack is periodic, with one perfect trigonal prismatic sheet of 12 formula units between the two faces of a film of the insulator. The film was melted and quenched alone by the learned potential PET-MAD, with every mass set to 25 u, and four hydrogens on each face, which extra anions balance (two H₂O in an oxide). Restraints kept it within 21 Å, the anions apart, and each hydrogen on an anion near its face. That potential, with D3's dispersion, laid the sheet on the film and set the stack's height. Then r²SCAN+rVV10 relaxed its atoms for up to about eight steps at Γ, and r²SCAN at one other k-point lined up the sheet and the film's middle by the potentials at their atoms. The insulator's edges are medians over 6 cells of the glass alone, which PET-MAD quenched and r²SCAN relaxed. They are from PBE0 with 1/ε∞ of exact exchange, in one snapshot of PET-MAD's zero-point and 300 K vibrations. The sheet is cut from the 2H crystal, as r²SCAN+rVV10 relaxes that. Its edges are the free sheet's in HSE06, each moved as spin–orbit coupling moves r²SCAN's. The code is our DFT code, but for the crystal, the spin–orbit shifts and the glass's ε∞, which are VASP's.", "check_against_measurements": {"summary": "This method failed its check, against 20 barriers for holes by photoemission on MoS₂ and WS₂ of one or more layers. A change of insulator was 1.31 eV off (root mean square), where 0.5 was allowed and predicting no change gives 1.28. The values were 1.0 eV off, and the worst, one each of TiO₂ and ZnO, 2.5 eV. Three changes of channel on silica were 0.95 eV off, against 0.57. Six conduction edges by internal photoemission were from 0.4 eV too low to 1.4 eV too high. These figures are from before hydrogen was tethered to the anions in the melt. The channel's gap, which the barrier for electrons subtracts, is unchecked, as are the density, the permittivity and the bonds.", "properties": {}}, "caveats": ["The barriers rest on the dipoles of the film's faces, which the potential and the assumed amount of hydrogen set, and the standard errors leave that out. The potential feels no long-range field, and nothing keeps a film unpolarised. So a stack's barriers are for the film's middle, between faces whose own can differ by 2 eV. An insulator that is grown on a sheet may meet it quite differently, and its screening of the sheet's gap isn't included.", "A stack has a gap if r²SCAN gives it over 0.3 eV at its one k-point. The others are averaged in, and the mean is unsound if they are the majority.", "By our own rule, a cell is partly crystallised if its cations' strongest Bragg peak is over half a perfect crystal's. Glassy ones have 0.15 to 0.4 of it, and some lie between.", "The hybrid's gaps of these glasses can miss those of real films by about 2 eV either way. Silica's is 9.9 eV against a measured 8.9 (Afanas'ev and Stesmans, 2000).", "The quick quench leaves defects in some films, such as molecules of water, or silicon with under four anions."], "against_photoemission": "This very pair wasn't compared. In the check's SiO₂ on monolayer MoS₂, the insulator's conduction edge over the channel's valence edge is 1.41 eV above one group's measured value. In the check's SiO₂ on multilayer MoS₂, the insulator's conduction edge over the channel's valence edge is 0.97 eV above one group's measured value. This design may miss by another amount.", "this_stack": {"electron_barrier_ev": 2.685, "hole_barrier_ev": 4.181, "r2scan_gap_at_one_k_point_ev": 2.123}, "mean_of_all_stacks": {"electron_barrier_ev": 3.013, "hole_barrier_ev": 3.854, "percent_with_a_gap": 100.0}, "partly_crystallised": false, "strongest_bragg_peak_of_the_cations": 0.28, "closest_pair_across_without_hydrogen": {"atoms": "S–O", "angstrom": 3.05}, "hydrogens_on_no_anion": 0, "oxygens_with_two_or_more_hydrogens": 0, "silicons_with_under_four_anions": 0, "quench_ps": 13.8, "structure_from_learned_potential": {"lattice_angstrom": [[11.0, 0.0, 0.0], [-5.5, 9.526, 0.0], [0.0, 0.0, 26.619]], "sites_fractional": [["Mo", 0.1606, 0.6553, 0.0526], ["S", 0.8278, 0.3215, 0.9952], ["S", 0.8281, 0.3222, 0.1117], ["Mo", 0.3275, 0.9889, 0.0527], ["S", 0.9932, 0.6547, 0.9943], ["S", 0.9949, 0.6564, 0.1113], ["Mo", 0.1606, 0.1548, 0.0526], ["S", 0.8275, 0.8218, 0.9945], ["S", 0.8278, 0.8226, 0.111], ["Mo", 0.326, 0.4873, 0.0523], ["S", 0.9932, 0.1547, 0.9943], ["S", 0.9938, 0.155, 0.1111], ["Mo", 0.4937, 0.8227, 0.0526], ["S", 0.1601, 0.4883, 0.994], ["S", 0.1592, 0.4875, 0.1102], ["Mo", 0.4936, 0.3215, 0.0533], ["S", 0.1608, 0.988, 0.9943], ["S", 0.1607, 0.9885, 0.111], ["Mo", 0.6608, 0.6549, 0.053], ["S", 0.3283, 0.3217, 0.9943], ["S", 0.3265, 0.322, 0.1112], ["Mo", 0.8272, 0.9885, 0.0528], ["S", 0.4939, 0.6555, 0.9942], ["S", 0.4925, 0.6547, 0.1103], ["Mo", 0.6605, 0.1554, 0.0533], ["S", 0.3275, 0.8229, 0.9941], ["S", 0.3273, 0.8223, 0.1111], ["Mo", 0.8277, 0.4884, 0.0534], ["S", 0.4945, 0.1562, 0.9946], ["S", 0.493, 0.1551, 0.1115], ["Mo", 0.9942, 0.822, 0.0527], ["S", 0.6607, 0.4876, 0.9954], ["S", 0.6604, 0.4886, 0.1119], ["Mo", 0.9937, 0.3211, 0.0527], ["S", 0.661, 0.9897, 0.9945], ["S", 0.6605, 0.9883, 0.1113], ["O", 0.2529, 0.7484, 0.8552], ["Hf", 0.5792, 0.4895, 0.3496], ["Si", 0.4388, 0.73, 0.5973], ["O", 0.1706, 0.6809, 0.4429], ["O", 0.042, 0.4531, 0.391], ["Si", 0.8171, 0.9093, 0.461], ["O", 0.5711, 0.9664, 0.787], ["O", 0.0221, 0.5333, 0.783], ["O", 0.1649, 0.74, 0.2479], ["O", 0.0032, 0.4226, 0.578], ["Si", 0.6833, 0.3229, 0.3039], ["O", 0.4349, 0.2702, 0.8726], ["O", 0.3043, 0.5319, 0.4235], ["O", 0.0098, 0.7801, 0.4166], ["O", 0.244, 0.9957, 0.8645], ["O", 0.9013, 0.7565, 0.561], ["O", 0.9156, 0.1921, 0.6768], ["O", 0.2433, 0.1817, 0.6293], ["Si", 0.649, 0.773, 0.681], ["O", 0.8352, 0.3537, 0.3261], ["O", 0.7526, 0.0749, 0.5942], ["O", 0.1644, 0.9687, 0.6969], ["Si", 0.2221, 0.6338, 0.2622], ["O", 0.547, 0.7366, 0.2229], ["Si", 0.3391, 0.4143, 0.4452], ["O", 0.776, 0.9108, 0.6574], ["Si", 0.0975, 0.5525, 0.6133], ["O", 0.6375, 0.206, 0.2598], ["O", 0.9909, 0.6357, 0.3373], ["Si", 0.0635, 0.7979, 0.5673], ["O", 0.9313, 0.2106, 0.5171], ["Si", 0.1485, 0.1753, 0.5809], ["Si", 0.059, 0.7228, 0.4636], ["O", 0.5539, 0.2855, 0.4687], ["O", 0.6458, 0.6291, 0.6672], ["O", 0.1742, 0.4344, 0.7544], ["Hf", 0.1879, 0.5604, 0.8264], ["O", 0.2452, 0.8935, 0.7777], ["O", 0.2615, 0.1985, 0.7966], ["O", 0.6038, 0.2148, 0.8111], ["O", 0.3715, 0.7151, 0.2922], ["Si", 0.5411, 0.8101, 0.7818], ["O", 0.2503, 0.5718, 0.2107], ["O", 0.5511, 0.3622, 0.6908], ["O", 0.4156, 0.456, 0.5002], ["O", 0.4331, 0.1073, 0.5436], ["Si", 0.1472, 0.1162, 0.4695], ["O", 0.115, 0.4633, 0.4905], ["O", 0.1721, 0.3301, 0.5668], ["Hf", 0.5358, 0.081, 0.5974], ["O", 0.0838, 0.4956, 0.671], ["O", 0.335, 0.4948, 0.8387], ["Hf", 0.9489, 0.3449, 0.7269], ["O", 0.5988, 0.6579, 0.3864], ["Hf", 0.3278, 0.383, 0.7689], ["O", 0.4942, 0.5564, 0.2972], ["O", 0.8141, 0.4026, 0.7067], ["Si", 0.5126, 0.4682, 0.662], ["O", 0.6633, 0.5392, 0.5369], ["O", 0.3827, 0.4646, 0.696], ["O", 0.8198, 0.2008, 0.7744], ["O", 0.5569, 0.2629, 0.3484], ["O", 0.646, 0.8363, 0.3141], ["Si", 0.2789, 0.158, 0.8555], ["O", 0.6408, 0.7969, 0.74], ["Si", 0.1582, 0.53, 0.4345], ["O", 0.0694, 0.6761, 0.6002], ["O", 0.6673, 0.2676, 0.6268], ["Si", 0.9896, 0.4856, 0.3376], ["Si", 0.8994, 0.6853, 0.3719], ["O", 0.0671, 0.4258, 0.8758], ["O", 0.7834, 0.5346, 0.8012], ["O", 0.9827, 0.0117, 0.4631], ["Si", 0.7145, 0.8033, 0.3628], ["Si", 0.5137, 0.707, 0.2838], ["Si", 0.9439, 0.6307, 0.7887], ["O", 0.0237, 0.7447, 0.8344], ["O", 0.42, 0.3701, 0.4036], ["O", 0.9943, 0.7249, 0.7372], ["Hf", 0.4388, 0.1815, 0.4101], ["O", 0.7385, 0.9525, 0.5036], ["Si", 0.1596, 0.8369, 0.7255], ["Si", 0.1943, 0.85, 0.8353], ["O", 0.5261, 0.4906, 0.7956], ["Si", 0.5114, 0.5187, 0.5494], ["O", 0.5926, 0.5565, 0.8861], ["Si", 0.8092, 0.6577, 0.5138], ["O", 0.6791, 0.4609, 0.2887], ["O", 0.2365, 0.7621, 0.6969], ["O", 0.762, 0.3984, 0.8984], ["O", 0.6016, 0.1516, 0.717], ["O", 0.4657, 0.8765, 0.5803], ["O", 0.1776, 0.1171, 0.5296], ["O", 0.7773, 0.7511, 0.4752], ["O", 0.1449, 0.9336, 0.6007], ["Si", 0.53, 0.1416, 0.4942], ["O", 0.1028, 0.504, 0.2952], ["O", 0.4917, 0.7431, 0.6586], ["Si", 0.5086, 0.5816, 0.8407], ["O", 0.1574, 0.1741, 0.8856], ["Hf", 0.2862, 0.6139, 0.6981], ["O", 0.5108, 0.6642, 0.5633], ["O", 0.4742, 0.0402, 0.4458], ["O", 0.2728, 0.6151, 0.6117], ["Si", 0.7766, 0.0935, 0.5323], ["O", 0.9865, 0.0794, 0.6002], ["O", 0.393, 0.0523, 0.6464], ["Hf", 0.6347, 0.3834, 0.8458], ["Si", 0.6506, 0.1338, 0.7733], ["Si", 0.864, 0.0703, 0.6356], ["O", 0.5675, 0.7475, 0.8339], ["O", 0.8516, 0.7889, 0.3447], ["O", 0.7607, 0.5437, 0.3878], ["O", 0.9079, 0.6014, 0.4887], ["O", 0.1342, 0.825, 0.5119], ["O", 0.4684, 0.4352, 0.6034], ["O", 0.3789, 0.6929, 0.7665], ["Si", 0.2418, 0.0368, 0.6442], ["Si", 0.06, 0.3568, 0.5358], ["O", 0.6672, 0.148, 0.5219], ["O", 0.2407, 0.0803, 0.4332], ["Si", 0.6585, 0.2984, 0.6848], ["O", 0.1863, 0.2758, 0.4552], ["O", 0.7648, 0.9234, 0.406], ["H", 0.6138, 0.7106, 0.2113], ["H", 0.3491, 0.6116, 0.203], ["H", 0.1005, 0.7411, 0.2723], ["H", 0.6789, 0.1473, 0.2608], ["H", 0.8545, 0.4096, 0.8953], ["H", 0.122, 0.1187, 0.9157], ["H", 0.0803, 0.3556, 0.8926], ["H", 0.6365, 0.6207, 0.9137]]}, "structure_after_r2scan": {"lattice_angstrom": [[11.0, 0.0, 0.0], [-5.5, 9.526, 0.0], [0.0, 0.0, 26.619]], "sites_fractional": [["Mo", 0.1432, 0.5765, 0.0527], ["S", 0.8098, 0.2441, 0.9938], ["S", 0.8096, 0.243, 0.1112], ["Mo", 0.3099, 0.9101, 0.0524], ["S", 0.9765, 0.5767, 0.9941], ["S", 0.977, 0.5765, 0.1116], ["Mo", 0.1431, 0.0761, 0.0529], ["S", 0.8099, 0.7427, 0.9942], ["S", 0.8098, 0.7437, 0.1115], ["Mo", 0.3089, 0.4087, 0.0528], ["S", 0.9765, 0.0762, 0.9939], ["S", 0.9757, 0.0763, 0.1112], ["Mo", 0.4764, 0.7441, 0.0523], ["S", 0.1431, 0.4095, 0.9941], ["S", 0.1419, 0.4087, 0.1111], ["Mo", 0.4763, 0.2431, 0.0533], ["S", 0.1426, 0.9095, 0.994], ["S", 0.1436, 0.9097, 0.1114], ["Mo", 0.6433, 0.5764, 0.0531], ["S", 0.3104, 0.2426, 0.9946], ["S", 0.3091, 0.2428, 0.1118], ["Mo", 0.8092, 0.9096, 0.0524], ["S", 0.4761, 0.5761, 0.9942], ["S", 0.4757, 0.5764, 0.111], ["Mo", 0.643, 0.0769, 0.0523], ["S", 0.3093, 0.7432, 0.9937], ["S", 0.3102, 0.7443, 0.111], ["Mo", 0.8099, 0.4103, 0.0528], ["S", 0.4763, 0.0776, 0.9938], ["S", 0.4765, 0.0758, 0.1114], ["Mo", 0.9766, 0.743, 0.0529], ["S", 0.6422, 0.4095, 0.9948], ["S", 0.6436, 0.41, 0.1119], ["Mo", 0.976, 0.243, 0.0524], ["S", 0.643, 0.9103, 0.9936], ["S", 0.6431, 0.9107, 0.1109], ["O", 0.2598, 0.7741, 0.8554], ["Hf", 0.5829, 0.5088, 0.3503], ["Si", 0.4441, 0.7536, 0.597], ["O", 0.1768, 0.7043, 0.4428], ["O", 0.0429, 0.4719, 0.3936], ["Si", 0.82, 0.931, 0.4605], ["O", 0.5787, 0.9914, 0.7867], ["O", 0.0301, 0.5585, 0.7839], ["O", 0.1653, 0.752, 0.2478], ["O", 0.0087, 0.442, 0.5794], ["Si", 0.6876, 0.3427, 0.3046], ["O", 0.4431, 0.296, 0.8735], ["O", 0.3078, 0.5523, 0.4237], ["O", 0.0131, 0.8014, 0.4168], ["O", 0.248, 0.0216, 0.8651], ["O", 0.9073, 0.782, 0.5606], ["O", 0.92, 0.2166, 0.6776], ["O", 0.2507, 0.2039, 0.6292], ["Si", 0.6548, 0.7971, 0.6804], ["O", 0.8367, 0.3703, 0.3285], ["O", 0.7601, 0.1013, 0.5937], ["O", 0.1722, 0.9929, 0.6972], ["Si", 0.2212, 0.6452, 0.2626], ["O", 0.5436, 0.7502, 0.2221], ["Si", 0.343, 0.4349, 0.4454], ["O", 0.7804, 0.936, 0.6569], ["Si", 0.1024, 0.5747, 0.6138], ["O", 0.6426, 0.2295, 0.2595], ["O", 0.9924, 0.6525, 0.3387], ["Si", 0.0686, 0.8203, 0.5673], ["O", 0.9394, 0.2339, 0.5171], ["Si", 0.1548, 0.1982, 0.5814], ["Si", 0.0645, 0.7457, 0.4636], ["O", 0.5583, 0.3087, 0.4671], ["O", 0.6537, 0.6543, 0.6664], ["O", 0.1825, 0.4603, 0.7546], ["Hf", 0.1981, 0.5873, 0.8265], ["O", 0.2518, 0.9185, 0.7784], ["O", 0.2715, 0.2245, 0.7966], ["O", 0.6027, 0.2393, 0.8082], ["O", 0.3715, 0.7283, 0.292], ["Si", 0.5482, 0.8347, 0.7818], ["O", 0.2421, 0.5757, 0.2119], ["O", 0.5597, 0.387, 0.6902], ["O", 0.421, 0.4777, 0.5], ["O", 0.4416, 0.1334, 0.543], ["Si", 0.15, 0.1373, 0.47], ["O", 0.1233, 0.4902, 0.4923], ["O", 0.1805, 0.3538, 0.5671], ["Hf", 0.5438, 0.1069, 0.5968], ["O", 0.0909, 0.5201, 0.6715], ["O", 0.3463, 0.5213, 0.838], ["Hf", 0.9563, 0.3702, 0.7283], ["O", 0.6009, 0.6762, 0.387], ["Hf", 0.3368, 0.4079, 0.7693], ["O", 0.4973, 0.5729, 0.2977], ["O", 0.8228, 0.4275, 0.7063], ["Si", 0.5203, 0.493, 0.6619], ["O", 0.6693, 0.5628, 0.5374], ["O", 0.3912, 0.4901, 0.6959], ["O", 0.8249, 0.2286, 0.7755], ["O", 0.5587, 0.2817, 0.348], ["O", 0.6462, 0.8514, 0.3135], ["Si", 0.2868, 0.1849, 0.8562], ["O", 0.6463, 0.8208, 0.7393], ["Si", 0.163, 0.5523, 0.4355], ["O", 0.0719, 0.696, 0.5996], ["O", 0.6754, 0.2941, 0.6256], ["Si", 0.9911, 0.5024, 0.3395], ["Si", 0.9012, 0.7033, 0.3728], ["O", 0.0802, 0.4492, 0.8752], ["O", 0.7907, 0.5576, 0.8024], ["O", 0.9857, 0.0337, 0.4626], ["Si", 0.7153, 0.821, 0.3625], ["Si", 0.5144, 0.722, 0.2829], ["Si", 0.9512, 0.6552, 0.7897], ["O", 0.0301, 0.7703, 0.835], ["O", 0.4217, 0.3885, 0.4037], ["O", 0.0013, 0.7489, 0.738], ["Hf", 0.4401, 0.2001, 0.4093], ["O", 0.7433, 0.9767, 0.5032], ["Si", 0.1666, 0.8609, 0.7262], ["Si", 0.2006, 0.8758, 0.8361], ["O", 0.5361, 0.5167, 0.7941], ["Si", 0.5167, 0.5415, 0.5493], ["O", 0.6044, 0.5802, 0.8854], ["Si", 0.8146, 0.6814, 0.5138], ["O", 0.6887, 0.4842, 0.2908], ["O", 0.2432, 0.7862, 0.6972], ["O", 0.7745, 0.4039, 0.8948], ["O", 0.6112, 0.1754, 0.7151], ["O", 0.4742, 0.9018, 0.5804], ["O", 0.1793, 0.1365, 0.5301], ["O", 0.7807, 0.7732, 0.4751], ["O", 0.1518, 0.9545, 0.6011], ["Si", 0.5376, 0.167, 0.4933], ["O", 0.1043, 0.519, 0.2976], ["O", 0.497, 0.7658, 0.6581], ["Si", 0.5199, 0.6056, 0.8401], ["O", 0.1661, 0.2062, 0.8845], ["Hf", 0.2931, 0.6386, 0.6984], ["O", 0.5149, 0.6867, 0.5629], ["O", 0.4801, 0.0632, 0.4456], ["O", 0.2782, 0.6394, 0.6115], ["Si", 0.7835, 0.1184, 0.5319], ["O", 0.9937, 0.1045, 0.6015], ["O", 0.4009, 0.0757, 0.6461], ["Hf", 0.6452, 0.405, 0.8472], ["Si", 0.6554, 0.1585, 0.7725], ["Si", 0.87, 0.0962, 0.6359], ["O", 0.5769, 0.7712, 0.8331], ["O", 0.8517, 0.8046, 0.3449], ["O", 0.7629, 0.5637, 0.3902], ["O", 0.9137, 0.6248, 0.4892], ["O", 0.1402, 0.848, 0.5119], ["O", 0.4744, 0.4586, 0.6034], ["O", 0.3853, 0.7184, 0.7667], ["Si", 0.249, 0.0589, 0.6443], ["Si", 0.0672, 0.3798, 0.5365], ["O", 0.6756, 0.1744, 0.5209], ["O", 0.2436, 0.1006, 0.4341], ["Si", 0.6677, 0.3236, 0.6839], ["O", 0.19, 0.2976, 0.4563], ["O", 0.7668, 0.9426, 0.4053], ["H", 0.6099, 0.7256, 0.2088], ["H", 0.3393, 0.6186, 0.2015], ["H", 0.1002, 0.7544, 0.2715], ["H", 0.6809, 0.168, 0.2593], ["H", 0.8662, 0.4126, 0.8946], ["H", 0.1075, 0.137, 0.909], ["H", 0.0954, 0.3787, 0.891], ["H", 0.5772, 0.5789, 0.9204]]}, "definitions": "The barrier for holes is the channel's valence edge less the insulator's, and that for electrons is the insulator's conduction edge less the channel's. By our own rule, the glass's valence edge passes over one filled level for every 20 anions, which in oxides usually puts it 0.2 to 0.7 eV under the highest, and with nitrogen can put it further. Its conduction edge passes over up to as many empty levels that are spread over fewer than ten atoms.", "run_times": ["r²SCAN and HSE06 on the channel in our DFT code, 2 runs (3 to 12 atoms): 8 to 30 s each on 16 vCPUs (AMD EPYC, Intel Xeon).", "melt, quench and vibrations of the glass with PET-MAD, 6 runs (105 atoms): 878 to 936 s each on 4 vCPUs (Intel Xeon).", "r²SCAN relaxation of the glass in our DFT code, 6 runs (105 atoms): 92 to 231 s each on 16 vCPUs (AMD EPYC, Intel Xeon).", "levels of the glass in our DFT code, once with HSE06 and twice with dielectric-dependent PBE0, 6 runs (105 atoms): 227 to 608 s each on 16 vCPUs (AMD EPYC, Intel Xeon).", "melt and quench of the film with PET-MAD, 16 runs (132 atoms): 794 to 2,226 s each on 4 vCPUs (AMD EPYC, Intel Xeon).", "relaxation of the sheet on the film with PET-MAD and D3, 16 runs (168 atoms): 414 to 734 s each on 4 vCPUs (AMD EPYC).", "r²SCAN+rVV10 relaxation of the stack in our DFT code, 16 runs (168 atoms): 65 to 199 s each on 16 vCPUs (AMD EPYC, Intel Xeon)."]}